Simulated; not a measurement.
{"formula": "PdRhO2", "space_group": "R-3m", "property": "optical response and colour of a metal", "method": {"name": "r²SCAN", "program": "dft", "known_error": "In our tests on 21 metals, its reflectance near 633 nm missed the measured one by 4 percentage points in the median, but by 19 to 28 in copper, TiN and AuAl₂, and in an earlier test by 38 in VN."}, "notes": ["The spectrum is that of independent particles, without local fields or spin–orbit coupling. The free electrons' damping isn't calculated, but taken as 0.1 eV. The transitions between bands are smeared by 0.1 eV, and their lifetimes, which would smooth peaks and dips, are left out.", "A reflectance is a flat surface's at normal incidence, and the colour is that of its mirror reflection in daylight. They and ε are means over polarisations. The film is free-standing and has that mean ε, and the sunlight is AM1.5G. The sphere is far smaller than the wavelength, and a value for a range is a mean over photon energy.", "Correlation, which makes the electrons of a narrow d band heavier, is left out, so the real plasma energies are probably lower.", "The lowest plasmon is taken as the first energy at which ε₁ rises through zero with an ε₂ under 2, or under 5 if that zero is sharp. The strongest peak of energy loss can lie far higher. Over 8 eV ε₁ often grazes zero, so the plasmon can be many eV wide, and another zero could have counted. Its energy hasn't been tested against measurement."], "structure": {"cell": {"a": 3.036, "c": 18.087}, "sites": [["Pd", "3a", 0, 0, 0], ["Rh", "3b", 0, 0, 0.5], ["O", "6c", 0, 0, 0.1104]], "relaxed_in": "r²SCAN", "starting_structure": "a calculated one from the Materials Cloud three-dimensional crystals database, as copied in the data set Massive Atomic Diversity"}, "values": {"unscreened_plasma_energy_of_free_electrons_eV": 3.38, "least_unscreened_plasma_energy_over_polarisations_eV": 0.24, "polarisation_of_plasmon_and_onset": "across c", "lowest_plasmon_eV": 8.92, "interband_onset_eV": 0.75, "reflectance_percent": {"450 nm": 35, "550 nm": 34, "633 nm": 38, "650 nm": 38}, "permittivity_at_633_nm": {"ε1": 4.6, "ε2": 10}, "interband_ε2": {"0.5 eV": 0.01, "0.75 eV": 1.2, "1 eV": 5.3, "1.25 eV": 11, "1.5 eV": 17, "2 eV": 10, "3 eV": 9.3, "5 eV": 4.5}, "colour_CIELAB": {"L*": 66, "a*": 4, "b*": 0, "C*": 4}, "sunlight_absorbed_by_an_opaque_piece_percent": 58, "daylight_through_a_10_nm_film_percent": 42, "width_of_hyperbolic_range_eV": 0.56, "absorption_of_a_small_sphere_in_water_um2_per_um3": {"400 to 700 nm": 16, "700 to 1350 nm": 7.5}, "mean_interband_ε2_from_800_to_2500_nm": 7.0}, "ground_state": {"method": "r²SCAN", "program": "dft", "energy_above_hull_meV_per_atom": 0, "magnetic_order": "none"}, "notes_on_the_results": {"notes": ["The free electrons' plasma energy is 3.38 eV (4.1 across c and 0.2 along c). The plasmon is given for light polarised across c, where the crystal conducts best. That polarisation's ε₁ first rises through zero at 0.94 eV, but with an ε₂ of 5.7 that is too damped to count as a plasmon. The lowest zero that is sharp, or has little loss, is the plasmon at 8.92 eV. By axis, the lowest plasmons are: none under 8 eV (a zero at 0.94 eV is too damped) across c and 4.87 eV along c.", "Up to 8 eV, the mean ε₂ of the transitions between bands has local peaks of 17 at 1.5 eV, 10 at 4.2 eV and 8.0 at 7.5 eV. For light polarised across c, the ε₂ of the transitions between bands first reaches 1 at 0.75 eV. A clear window, in which it stays under 1 just above the plasmon, is looked for only where the plasmon lies under 5 eV.", "Between 0.5 and 5 eV, a small sphere of it in water absorbs with its most prominent peak at 4.75 eV, where its cross-section for each volume is 78 μm² per μm³ and ε is −1.3 + 4.2i for the polarisation that absorbs most. The sphere's plasmon needs ε₁ near −3.5 and a small ε₂.", "From 0.3 eV, the lowest energy that is looked at, to 0.86 eV the crystal is hyperbolic: ε₁ is negative for one polarisation and positive for another, and in both larger in size than ε₂. The loss matters least at 0.56 eV, where ε is −38 + 9.5i across c and 19 + 0.07i along c. Its upper end is set by the negative ε₁, where ε is −4.2 + 4.8i across c."]}, "run_times": {"this_property": ["r²SCAN single point with independent-particle optics (4 atoms, 1,372 k-points, 27 empty bands): 14 min on 4 vCPUs (AMD EPYC)."]}}